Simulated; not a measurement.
{"formula": "CaLa2Zn2", "space_group": "P4/mbm", "property": "Bader charges", "method": {"name": "r²SCAN, with Bader's analysis of the density", "program": "our DFT code", "known_error": "In our tests on over 100 crystals, our DFT code's and VASP's mean charges of an element differed by 0.01 e in the median, and by about 0.3 e at most, in perchlorates, where our DFT code's match a calculation with all the electrons."}, "notes": ["A Bader charge is not an oxidation state: in a salt it's usually smaller, and in an alloy it also counts how the atoms share the space.", "Our own script averages the atoms' charges, and gives any maximum of the density on a bond between two like atoms of a non-metal or metalloid to those atoms.", "Electrons between the atoms, as in an electride, count as an atom's unless the density has a maximum there."], "caution": "The crystal's structure or ground state is in some doubt; see the notes after the results.", "structure": {"cell": {"a": 8.729, "c": 3.855}, "sites": [["Ca", "2a", 0, 0, 0], ["La", "4h", 0.1629, 0.6629, 0.5], ["Zn", "4g", 0.3707, 0.8707, 0]], "relaxed_in": "r²SCAN", "starting_structure": "a calculated one from the Alexandria database"}, "values": {"mean_charges_e": {"Ca": 1.03, "La": 0.97, "Zn": -1.48}, "mean_basin_volumes_Å3": {"Ca": 20.8, "La": 29.7, "Zn": 33.3}}, "ground_state": {"method": "r²SCAN", "program": "our DFT code", "energy_above_hull_meV_per_atom": 46, "magnetic_order": "ferromagnetic", "kind_of_order_is_decided_in_this_method": false}, "notes_on_the_results": {"notes": ["The remaining notes are on the crystal's structure and ground state.", "The magnetic order is undecided, since the lowest states are too close to rank with confidence. DFT often gives a metal weak moments that the real one lacks, so this one's may not be real."]}, "run_times": {"this_property": ["Our DFT code, r²SCAN single point with Bader charges (10 atoms, 288 k-points, spin-polarised): 60 s on 16 vCPUs (AMD EPYC)."]}}